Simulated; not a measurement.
{"material": "amorphous AlN", "defect": "Sc in place of Al", "method": "These results are calculated by density functional theory, in the hybrid HSE06 unless a key names another functional. The film is modelled by 6 periodic cells, with no surface, which were chosen from 12 for a low energy and a wide gap. First the learned potential PET-MAD-S 1.6 quenched them from the melt at about 100 K/ps, with springs to keep hot anions from pairing. r²SCAN then aged each by keeping whichever of over 100 local disturbances lowered it, and r²SCAN+rVV10 relaxed it to zero stress. Plain r²SCAN then relaxed its atoms once more. Each site is a random Al atom of a cell. The film only relaxes about the defect, and isn't melted or annealed with it, so an impurity that was there during growth may be bonded otherwise. Our plane-wave PAW DFT code relaxed each charge at fixed volume and spin, first in r²SCAN (500 eV) from distorted starts and from the neighbouring charges' structures, and then in HSE06 (450 eV) from the best of those, at the k-point (¼, ¼, ¼), with Γ too for the band edges. Spin–orbit coupling and zero-point motion are left out. Charged cells have Kumagai and Oba's correction, and vertical levels that of Gake et al., both in our own code, with the film's dielectric constants from perturbation theory in r²SCAN, at Γ in one to three of its cells.", "known_error": "In our tests, mostly on vacancies, H and main-group guests in oxides and nitrides, a site's thermodynamic level in HSE06 moved by 0.05 eV in VASP at the same structures (root mean square), by 0.2 in a cell four times as large, and by 0.2 with 60% more starts, which moved a mean of six sites by 0.1. Most hardly moved, and a few by 1 eV or more. Those starts moved HSE06's vertical levels by 0.4 eV, and formation energies in both HSE06 and r²SCAN by 0.2, apart from two sites in Si₃N₄. Where we compared them, HSE06's gaps of such cells lay from about 1.5 eV under measured ones (SiO₂ and AlN) to about 1 over (Nb₂O₅), so whether a level near an edge is in a real film's gap isn't settled.", "check_against_measurements": "We found no measured level of an identified defect in an amorphous nitride. In HSE06, eleven vertical levels in amorphous oxides were 0.9 eV from measured absorption, photoemission and detrapping energies (root mean square), which misses our bar of 0.6, though an absorption also has the attraction that these leave out. The error in a change was 1.2 eV, against 2.1 for predicting none. HSE06's thermodynamic levels in two silicate glasses failed against redox potentials in melts: under 80% of pairs were in order, and changes were worse than predicting none. A melt compensates each charge and these cells don't, and the errors follow the defect's charge, by about 1 eV for each unit.", "definitions": "A level is the Fermi level at which two relaxed charges are equal in energy, whatever barrier lies between them. A vertical level keeps the atoms of its first charge, and has no attraction between electron and hole. Each method's edges are its own highest filled and lowest empty levels of the same cell with nothing added. They can be tail states, and they and the film's own traps can lie on the miscoordinated atoms that a fast quench leaves. U is the level at which a charge gains an electron less that at which it loses one. It is given only at sites where every carrier is on or beside the defect, and the spin on the Sc changes in both steps with no bond between anions made or broken, so its mean needn't be the difference of the mean levels. A carrier counts as spread if under about half of it lies in a sphere of 15 atoms' volume. So small a cell can't hold a shallow, hydrogen-like state. A state with no unpaired electron is spin-restricted. Each method has its own state of each charge, which is the lowest that it found, except that one with a spread carrier has to be 0.7 eV lower to count, and one with a carrier trapped elsewhere 0.5 eV. Charges that weren't tried can be lower, as the film itself can trap further carriers. A bond is any contact within 0.45 Å of the covalent radii's sum that no third atom bridges at over 80°. Formation energies have the Fermi level at the method's own valence edge, and exchange atoms with hcp Sc and fcc Al. They leave out what the glass itself gained, where undoing the defect shows a gain. If the Sc held all the change, its formal valence would be the charge plus 3. An atom's spin or share is that in its Voronoi cell.", "charges_tried": ["+1", "0", "−1"], "site": "4 of 6", "place_angstrom": [0.08, 3.07, 1.51], "bonds_of_the_Al_that_was_there_in_r2scan": "N at 1.87, N at 1.87, N at 1.89, N at 1.95 Å", "the_host_cells_atoms_by_number_of_bonds_in_r2scan": {"Al": {"3": 1, "4": 46, "5": 7}, "N": {"3": 2, "4": 48, "5": 4}}, "structure_before_relaxing_made_from_the_r2scan_host": {"lattice_angstrom": [[10.64, 0.032, 0.076], [0.032, 10.43, -0.013], [0.077, -0.012, 10.576]], "positions_angstrom": {"Al1": [3.07, 3.38, 2.06], "Al2": [7.61, 7.32, 9.14], "Al3": [1.9, 0.42, 2.37], "Al4": [6.91, 9.7, 7.5], "Al5": [1.07, 4.01, 9.24], "Al6": [3.05, 5.89, 10.3], "Al7": [10.5, 1.34, 9.67], "Al8": [6.31, 9.8, 10.33], "Al9": [8.02, 2.43, 0.24], "Al10": [1.27, 5.25, 1.97], "Al11": [1.9, 6.52, 4.48], "Al12": [4.07, 3.33, 9.37], "Al13": [9.0, 4.56, 8.73], "Al14": [5.57, 10.04, 2.49], "Al15": [0.2, 6.33, 6.88], "Al16": [3.34, 9.03, 0.44], "Al17": [6.84, 1.03, 5.59], "Al18": [6.19, 1.98, 8.67], "Al19": [9.83, 1.32, 5.18], "Al20": [0.32, 9.42, 4.92], "Al21": [7.14, 7.57, 1.67], "Al22": [8.48, 9.58, 3.5], "Al23": [8.55, 4.41, 5.58], "Al24": [6.03, 8.56, 4.52], "Al25": [3.07, 5.5, 7.19], "Al26": [9.64, 6.77, 3.81], "Al27": [3.93, 2.73, 6.53], "Al28": [3.9, 0.07, 8.43], "Al29": [5.58, 2.26, 0.91], "Al30": [10.1, 0.77, 2.19], "Al31": [7.27, 4.97, 2.44], "Al32": [9.98, 9.31, 7.76], "Al33": [0.58, 8.18, 1.86], "Al34": [7.62, 2.28, 3.06], "Al35": [5.61, 3.94, 4.78], "Al36": [4.65, 7.67, 8.6], "Al37": [6.13, 4.9, 7.8], "Al38": [1.31, 8.48, 9.44], "Al39": [6.55, 5.11, 10.47], "Al40": [1.56, 1.09, 7.09], "Al41": [4.76, 6.52, 5.56], "Al42": [9.36, 9.02, 0.22], "Al43": [3.12, 8.49, 3.56], "Al44": [0.72, 3.85, 6.39], "Al45": [4.42, 5.67, 2.53], "Al46": [8.21, 7.48, 5.93], "Al47": [4.45, 10.44, 5.56], "Al48": [2.36, 1.4, 10.29], "Al49": [4.65, 2.03, 3.53], "Al50": [9.65, 6.08, 0.57], "Al51": [1.67, 2.32, 4.13], "Al52": [2.36, 8.47, 6.65], "Al53": [8.63, 2.49, 7.47], "N54": [3.01, 5.25, 1.38], "N55": [9.71, 9.47, 2.03], "N56": [10.6, 0.18, 6.51], "N57": [4.95, 9.48, 0.95], "N58": [7.79, 4.22, 7.28], "N59": [4.72, 4.62, 6.38], "N60": [1.64, 5.47, 5.97], "N61": [10.68, 4.83, 8.02], "N62": [0.83, 1.36, 0.94], "N63": [3.75, 7.24, 6.98], "N64": [3.74, 6.7, 3.94], "N65": [1.8, 8.37, 4.89], "N66": [5.96, 6.11, 1.59], "N67": [8.29, 8.37, 7.62], "N68": [3.0, 1.65, 3.05], "N69": [4.53, 3.91, 3.27], "N70": [0.29, 4.58, 0.42], "N71": [9.78, 2.97, 5.95], "N72": [6.18, 9.81, 5.86], "N73": [5.14, 1.95, 5.31], "N74": [9.07, 2.22, 1.83], "N75": [2.22, 9.07, 2.0], "N76": [7.67, 8.48, 10.61], "N77": [9.43, 6.05, 5.59], "N78": [1.22, 3.64, 2.88], "N79": [6.49, 6.97, 5.33], "N80": [6.93, 3.66, 1.12], "N81": [2.08, 2.57, 5.98], "N82": [2.85, 4.7, 8.9], "N83": [5.98, 6.44, 8.87], "N84": [4.34, 1.9, 8.16], "N85": [7.38, 3.95, 4.11], "N86": [0.79, 7.99, 7.64], "N87": [1.35, 2.11, 8.81], "N88": [9.18, 2.68, 9.31], "N89": [6.01, 1.41, 2.54], "N90": [8.37, 5.76, 9.91], "N91": [7.35, 1.2, 7.38], "N92": [10.2, 10.01, 9.45], "N93": [0.72, 6.65, 3.0], "N94": [8.64, 6.3, 2.25], "N95": [5.84, 3.79, 9.25], "N96": [2.64, 10.11, 9.72], "N97": [5.47, 9.42, 8.65], "N98": [0.48, 0.73, 3.77], "N99": [3.13, 7.59, 9.82], "N100": [10.71, 7.64, 0.24], "N101": [6.7, 1.21, 10.29], "N102": [3.04, 10.24, 6.79], "N103": [3.68, 2.52, 0.43], "N104": [9.35, 8.5, 4.69], "N105": [8.22, 0.94, 4.32], "N106": [6.93, 8.87, 2.96], "N107": [4.47, 9.58, 3.95], "Sc108": [0.08, 3.07, 1.51]}}, "gap_in_hse06_ev": 3.6, "gap_in_r2scan_ev": 2.86, "levels": [{"charges": "+1/0", "above_valence_edge_in_hse06_ev": 0.13, "below_conduction_edge_in_hse06_ev": 3.47, "above_valence_edge_in_r2scan_ev": -0.33, "notes_on_hse06": ["Here a carrier lies mainly on the film's atoms beyond the defect's first neighbours at charge +1, in a trap that the film has anyway or that the defect made."]}, {"charges": "0/−1", "above_valence_edge_in_hse06_ev": 3.84, "below_conduction_edge_in_hse06_ev": -0.24, "above_valence_edge_in_r2scan_ev": 3.23, "notes_on_hse06": ["Here it lies above the conduction edge, so charge −1 is at best metastable."]}], "vertical_levels": [{"from_charge": "−1", "to_charge": "0", "above_valence_edge_in_hse06_ev": 3.08, "below_conduction_edge_in_hse06_ev": 0.52}], "gained_by_the_glass_itself_in_hse06_ev": 0.15, "gained_by_the_glass_itself_in_r2scan_ev": 0.15, "states_in_hse06": [{"charge": "+1", "unpaired_electrons": 1, "carriers": "some trapped elsewhere in the film", "lowest_of_the_charges_tried_at_fermi_levels": "below 0.13 eV", "formation_energy_in_r2scan_ev": -0.29, "correction_included_in_hse06_ev": 0.31, "bonds_of_the_added_Sc": "N at 2.04, N at 2.11, N at 2.13, N at 2.43, N at 2.44 Å", "atoms_with_most_spin": [{"atom": "N80", "spin": 0.57, "from_the_added_atom_angstrom": 3.6, "bonds": "Al at 1.88, Al at 1.95, Al at 1.99, Al at 2.07 Å"}, {"atom": "N95", "spin": 0.23, "from_the_added_atom_angstrom": 5.4, "bonds": "Al at 1.86, Al at 1.92, Al at 1.97, Al at 1.98 Å"}], "other_minima": [{"uncorrected_energy_over_this_in_hse06_ev": 0.52, "unpaired_electrons": 1, "carriers": "on or beside the defect"}], "unpaired_electrons_tried_in_either_method": [1], "starts": {"HSE06": 3, "r²SCAN": 11}, "largest_force_ev_per_angstrom": 0.011, "relaxed_positions_of_atoms_that_moved_over_0.15_angstrom": {"Al6": [2.67, 5.83, 10.3], "Al9": [7.93, 2.31, 0.17], "Al10": [1.44, 5.38, 2.03], "Al21": [6.53, 7.91, 1.44], "Al26": [9.78, 6.58, 3.8], "Al34": [7.55, 2.13, 3.15], "Al39": [6.59, 5.3, 10.42], "Al50": [9.79, 6.11, 0.5], "N57": [5.08, 9.14, 1.0], "N66": [6.12, 6.11, 1.61], "N70": [0.67, 4.86, 0.26], "N74": [8.82, 2.11, 1.81], "N78": [1.28, 3.77, 2.92], "N93": [0.85, 6.77, 3.02], "N94": [9.15, 5.56, 2.27], "Sc108": [-0.27, 3.5, 1.61]}}, {"charge": "0", "unpaired_electrons": 0, "lowest_of_the_charges_tried_at_fermi_levels": "above 0.13 eV", "formation_energy_in_r2scan_ev": -0.61, "bonds_of_the_added_Sc": "N at 2.05, N at 2.09, N at 2.14, N at 2.44, N at 2.46 Å", "unpaired_electrons_tried_in_either_method": [0], "starts": {"HSE06": 1, "r²SCAN": 9}, "largest_force_ev_per_angstrom": 0.033, "relaxed_positions_of_atoms_that_moved_over_0.15_angstrom": {"Al6": [2.68, 5.82, 10.3], "Al10": [1.44, 5.37, 2.03], "Al21": [6.52, 7.9, 1.43], "Al26": [9.77, 6.59, 3.8], "N57": [5.08, 9.15, 1.0], "N66": [6.11, 6.13, 1.64], "N70": [0.66, 4.85, 0.27], "N74": [8.87, 2.06, 1.81], "N93": [0.85, 6.76, 3.02], "N94": [9.16, 5.56, 2.28], "Sc108": [-0.28, 3.49, 1.63]}}, {"charge": "−1", "unpaired_electrons": 1, "carriers": "on or beside the defect", "formation_energy_in_r2scan_ev": 2.62, "correction_included_in_hse06_ev": 0.07, "bonds_of_the_added_Sc": "N at 2.11, N at 2.11, N at 2.35, N at 2.47, N at 2.61 Å", "atoms_with_most_spin": [{"atom": "Sc108", "spin": 0.54}], "other_minima": [{"uncorrected_energy_over_this_in_hse06_ev": 0.25, "unpaired_electrons": 1}], "unpaired_electrons_tried_in_either_method": [1], "starts": {"HSE06": 2, "r²SCAN": 9}, "largest_force_ev_per_angstrom": 0.047, "relaxed_positions_of_atoms_that_moved_over_0.15_angstrom": {"Al6": [2.64, 5.82, 10.31], "Al10": [1.43, 5.33, 2.01], "Al21": [6.53, 7.9, 1.43], "Al26": [9.77, 6.6, 3.79], "Al50": [9.79, 6.1, 0.51], "N57": [5.09, 9.14, 1.0], "N70": [0.68, 4.9, 0.26], "N74": [8.85, 1.93, 1.74], "N78": [1.36, 3.77, 2.95], "N93": [0.86, 6.74, 3.01], "N94": [9.11, 5.65, 2.27], "Sc108": [-0.38, 3.47, 1.78]}}]}